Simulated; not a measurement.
{"formula": "CdUBr6", "space_group": "C2/m", "property": "magnetic ground state among collinear orders", "method": {"name": "r²SCAN+rVV10", "program": "dft", "known_error": "On compounds of Ce, Yb and the actinides in our tests, it told rightly whether a magnet has a net moment or is an antiferromagnet in 29 of 41, and gave moments to 30 of 43 that have no magnetic order. Its competing phases and elements may have used any of our builds. Put on one zero, their energies agreed within 0.13 meV per atom in nine of ten, but about one magnetic run in fifty ended in another state."}, "notes": ["The moments are spins alone, and a site's is that within a sphere whose radius is about 0.4 of its atom's shortest bond.", "A partly filled 5f shell has several states in r²SCAN, and a calculation can end in one that is up to 0.1 eV per atom above the lowest, with another gap and another ranking of the magnetic orders.", "The moments on uranium are the spins alone, without the orbital moment, which opposes the spin and is usually as large or larger. The real moments on uranium, and their order, may be quite different, or they may vanish.", "r²SCAN puts the filled 5f levels of uranium too high and the empty ones too low, so the real gap may be much wider than r²SCAN's, as it was by 1.5 to 2 eV in our tests of three dioxides."], "caution": "Some of these results are doubtful; see the notes after them.", "structure": {"cell": {"a": 6.729, "b": 11.61, "c": 6.901, "beta": 90.46}, "sites": [["Cd", "2a", 0, 0, 0], ["U", "2c", 0, 0, 0.5], ["Br", "4i", 0.3263, 0, 0.7503], ["Br", "8j", 0.1655, 0.1628, 0.2504]], "relaxed_in": "r²SCAN+rVV10", "starting_structure": "a calculated one from the Alexandria database"}, "values": {"magnetic_order": "ferromagnetic", "kind_of_order_is_decided_in_this_method": false, "net_moment_μB_per_formula_unit": 2.0, "magnetisation_T": 0.086, "site_moments_μB": {"U": 1.95}, "list_of_orders": [{"order": "spins opposed in half of the U–U pairs at 6.71 Å and all at 6.90 Å", "energy_meV_per_magnetic_atom": -31}, {"order": "spins opposed in half of the U–U pairs at 6.71 Å and none at 6.90 Å", "energy_meV_per_magnetic_atom": -31}, {"order": "spins opposed in all of the U–U pairs at 6.71 Å and none at 6.90 Å", "energy_meV_per_magnetic_atom": -0.1}, {"order": "parallel spins", "energy_meV_per_magnetic_atom": 0}]}, "ground_state": {"method": "r²SCAN+rVV10", "program": "dft", "energy_above_hull_meV_per_atom": 58}, "notes_on_the_results": {"notes": ["By their coarse meshes of k-points, the list's energies can be several meV off.", "The crystal's structure is within 0.1 Å of space group P-31m.", "The magnetic order is undecided, since the lowest states are too close to rank with confidence. One of them has opposed spins and no net moment, and the values are for another.", "This is the lowest state found from 12 collinear starts. The list's distances and energies, per U, are from rougher runs with fewer k-points, on the structure relaxed from parallel spins. With the two compared states relaxed and with the full k-points, the best other state lies 0.2 meV per U higher. The list leaves out further states, from 0.0 up.", "The rougher runs and the final ones disagree by far more than their k-points explain, so they probably reached different fillings of the orbitals. So the differences from parallel spins in the list aren't couplings of the spins, and the order is in doubt.", "Its bands and formation energy have no values with spin–orbit coupling, since the further runs for that didn't find the crystal's gap again, even without the coupling.", "The sizes of their spin moments in μB with the coupling, and in brackets without it, are: U 1.84 (1.95), net 1.90 (2.00) per formula unit."]}}